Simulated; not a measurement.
{"material": "amorphous Ge₁₅Se₅₀Te₃₅", "nominal_atomic_percent": {"Ge": 15.0, "Se": 50.0, "Te": 35.0}, "how_its_cells_were_made": "A learned potential (a NEP) cooled 6 melts of about 100 atoms (starting temperature 1200 K) at 0.7 K/ps, under 0.3 GPa, and another, PET-MAD, annealed them. VASP, in r²SCAN+rVV10 without spin, then relaxed each glass's atoms and volume at 0 K. The melts were cooled under a load, which was chosen to bring six trial glasses near their measured densities. So fast a quench leaves more disorder than a real glass has, and the composition may really crystallise or unmix.", "cell": "Number 4 of 6. One cell's values scatter about the glass's.", "atoms_in_the_cell": {"Ge": 15, "Se": 50, "Te": 35}, "structure": {"method": "A learned potential's quench, last relaxed in r²SCAN+rVV10 by our DFT code.", "cubic_cell_side_angstrom": 14.793, "positions_angstrom": {"Ge": [[6.06, 0.64, 9.34], [8.67, 13.5, 3.27], [2.48, 7.26, 14.64], [7.75, 2.94, 14.04], [4.96, 3.26, 11.89], [4.84, 4.63, 0.44], [5.67, 7.05, 5.5], [14.41, 13.15, 0.97], [2.99, 13.75, 1.67], [3.78, 6.97, 3.13], [11.97, 6.91, 11.12], [12.31, 5.29, 2.29], [8.82, 14.43, 14.65], [14.74, 8.3, 9.37], [12.25, 13.42, 3.86]], "Se": [[4.9, 12.38, 1.96], [3.69, 4.66, 2.52], [8.66, 11.38, 2.19], [14.44, 12.02, 13.61], [5.51, 6.33, 9.77], [1.38, 3.12, 9.77], [9.03, 2.18, 5.21], [6.63, 13.96, 4.43], [6.26, 8.65, 7.18], [8.12, 11.92, 7.32], [6.39, 2.7, 8.18], [10.11, 2.91, 14.31], [1.81, 1.79, 3.93], [13.69, 12.54, 5.58], [1.99, 8.93, 13.01], [4.5, 1.04, 11.08], [10.63, 0.14, 13.18], [14.37, 6.72, 11.1], [2.21, 8.32, 1.99], [11.02, 5.84, 13.02], [12.63, 4.8, 4.57], [9.57, 0.44, 1.96], [3.63, 1.08, 2.63], [7.06, 4.29, 1.08], [10.2, 13.18, 5.03], [0.14, 0.57, 0.42], [3.82, 4.82, 10.42], [5.0, 13.88, 7.88], [9.82, 7.89, 2.15], [8.28, 14.75, 9.89], [2.31, 8.26, 8.91], [6.8, 0.78, 14.16], [12.82, 0.92, 3.53], [3.87, 2.88, 14.0], [9.92, 5.55, 2.26], [5.99, 7.87, 3.27], [3.28, 6.81, 5.45], [4.76, 6.76, 14.2], [13.98, 1.23, 5.55], [13.35, 7.35, 1.63], [0.95, 5.55, 14.15], [12.3, 12.35, 1.74], [7.2, 4.0, 11.97], [2.48, 14.28, 14.18], [8.14, 12.7, 11.23], [6.82, 5.0, 5.72], [13.82, 14.14, 9.73], [13.08, 3.56, 0.86], [13.54, 7.61, 7.47], [1.19, 12.53, 2.63]], "Te": [[2.06, 9.74, 6.88], [6.75, 1.72, 4.36], [13.93, 10.71, 9.99], [8.06, 11.96, 14.54], [14.79, 5.32, 7.54], [10.64, 12.77, 11.78], [2.89, 12.11, 10.92], [11.3, 9.43, 11.48], [4.61, 12.79, 13.15], [10.88, 9.19, 4.34], [1.54, 1.12, 8.12], [7.85, 9.03, 11.49], [4.03, 10.77, 0.16], [8.91, 6.96, 8.39], [9.07, 6.25, 5.75], [0.39, 5.05, 4.86], [14.13, 0.48, 12.1], [8.92, 2.45, 7.84], [10.88, 8.75, 14.25], [8.11, 8.31, 14.18], [12.41, 2.22, 7.32], [10.21, 10.97, 8.4], [7.31, 10.34, 5.51], [12.31, 10.62, 6.54], [14.55, 9.58, 14.19], [10.63, 3.6, 11.73], [13.57, 8.52, 3.82], [3.18, 2.07, 6.16], [13.87, 2.99, 11.05], [11.09, 5.33, 9.18], [11.59, 0.01, 8.73], [1.14, 11.9, 8.3], [5.19, 8.59, 10.98], [0.74, 4.03, 1.45], [5.1, 11.78, 9.32]]}}, "density": {"method": "The volume that VASP's r²SCAN+rVV10 gave after the learned potential's quench.", "known_error": "It was about 4% under the measured density in 32 chalcogenide glasses and films.", "g_per_cm3": 4.88}, "thermal_conductivity": {"method": "Calculated by the harmonic theory of Allen and Feldman, in r²SCAN+rVV10 without spin, by our plane-wave PAW DFT code. That relaxed the cell's atoms again at its volume, to 0.003 eV/Å, and found its force constants by perturbation theory, at 300 eV and Γ. They were interpolated to 4×4×4 wavevectors, with the long-ranged forces of the Born charges. A mode's diffusivity sums its couplings to the others by the heat flux, and we gave that sum's delta function a Gaussian's standard deviation of 0.32 meV, which is four spacings of the lower half of the modes. The modes have Bose–Einstein statistics, and the structure is frozen at every temperature. Anharmonicity, the long free paths of sound waves, any electrons' heat and a film's interfaces are left out.", "known_error": "It usually reads low, and it failed its check on changes. For about 35 chalcogenide glasses and films at room temperature, it gave a median of about 0.75 of the measured value, and 0.6 to 1.15 for eight in ten. Most bulk selenides read about 0.7, as did Ge₂Sb₂Te₅, the best-measured film, while one laboratory's films and two Te-rich glasses mostly read high. It followed the changes among bulk Ge–Ga–Se glasses, but among like tellurides it did worse than assuming none. Other temperatures are unchecked, and many such glasses soften or crystallise below 600 K.", "cautions": ["Some of these results are doubtful; see the notes after them."], "at_300_k_w_per_m_k": 0.122, "along_x_y_and_z_at_300_k_w_per_m_k": [0.118, 0.121, 0.128], "by_temperature_w_per_m_k": {"100 K": 0.114, "150 K": 0.119, "200 K": 0.121, "250 K": 0.122, "300 K": 0.122, "400 K": 0.123, "500 K": 0.123, "600 K": 0.123}, "notes_on_the_results": {"cautions": ["In this cell, some interpolated modes away from Γ are imaginary, and are left out."]}}, "dielectric_response": {"method": "Perturbation theory in r²SCAN+rVV10 by our DFT code, on one shifted k-point, with the ions' part from the harmonic modes at Γ. One soft mode can dominate that part in a cell.", "known_error": "These weren't checked against measurements, and defect levels in a quenched cell's gap can inflate them. In 99 chalcogenide cells the electronic constant was a median 6% above that of a method in VASP, and the static one 9%. In this cell, the program warned that the k-points may be too few for this response.", "electronic_dielectric_constant": 10.6, "static_dielectric_constant": 19.4, "mean_born_charges_e": {"Ge": 2.48, "Se": -1.08, "Te": 0.48}}, "run_times": ["r²SCAN+rVV10 relaxation, perturbation theory with a field and Allen–Feldman sums in our DFT code (100 atoms): 3,411 s on 16 vCPUs (AMD EPYC)."]}